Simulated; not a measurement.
{"formula": "Bi3SbTe6", "space_group": "P2_1/m", "property": "large polarons", "method": {"name": "r²SCAN+rVV10, by Fröhlich's model and Feynman's solution of it, from the band masses, the Born charges and the vibrations at Γ, with the response to a field in r²SCAN", "program": "dft", "known_error": "In our tests on six simple semiconductors and halides, the electrons' coupling lay within 20% of the value that follows from measurements in five (listed by Devreese, arXiv:cond-mat/0004497) and was half of it in CuCl (whose measured phonon we took from memory), and holes, edges of d or f bands and compounds of Pb, Bi or Po weren't tested."}, "notes": ["Spin–orbit coupling is left out. Where an edge is made of the levels of Bi or Sb or Te, other than s levels, it can change that carrier's mass severalfold, and the other values change with the mass.", "Masses are in electron masses, at the polar phonons' energy from each band edge, and α is the Fröhlich coupling. The model leaves out short-range forces, which can trap a carrier whatever its α.", "Here k is in the reciprocal vectors of the cell that is given.", "The remaining notes are on the crystal's structure and ground state.", "The ground state's band edges weren't searched for again with spin–orbit coupling, so its gap with that may be too wide. The ground state's two gaps alone don't show whether spin–orbit coupling has inverted the bands.", "Without spin–orbit coupling, the gap in r²SCAN+rVV10 of a compound of Pb, Bi or Po can be far wider than the real one, as it is in PbTe and Bi₂Te₃.", "With spin–orbit coupling a gap in r²SCAN+rVV10 is usually too narrow, unless the bands are inverted, so it needn't be nearer the real one than the gap without."], "caution": "Some of these results are doubtful; see the notes after them.", "structure": {"cell": {"a": 13.019, "b": 4.34, "c": 13.323, "beta": 109.01}, "sites": [["Bi", "2e", 0.0502, 0.25, 0.3321], ["Bi", "2e", 0.424, 0.25, 0.8574], ["Bi", "2e", 0.6513, 0.25, 0.5651], ["Sb", "2e", 0.816, 0.25, 0.0295], ["Te", "2e", 0.0264, 0.25, 0.8834], ["Te", "2e", 0.2411, 0.25, 0.2613], ["Te", "2e", 0.388, 0.25, 0.0692], ["Te", "2e", 0.4337, 0.25, 0.6124], ["Te", "2e", 0.7548, 0.25, 0.2152], ["Te", "2e", 0.8688, 0.25, 0.5078]], "relaxed_in": "r²SCAN+rVV10", "starting_structure": "a calculated one from the Alexandria database"}, "values": {"electron_frohlich_coupling": null, "electron_polaron_binding_meV": null, "electron_polaron_mass_m_e": null, "hole_frohlich_coupling": null, "hole_polaron_binding_meV": null, "hole_polaron_mass_m_e": null, "mean_longitudinal_polar_phonon_meV": null}, "ground_state": {"method": "r²SCAN+rVV10", "program": "dft", "energy_above_hull_meV_per_atom": 43, "magnetic_order": "none"}, "notes_on_the_results": {"notes": ["A polar vibration is so soft that the coupling depends on small errors in the forces. The lowest polar one lies at 15 cm⁻¹, and its kinetic energy is 52% Bi and 44% Te. Adding (2.5 meV)² to the square of each vibration's energy changes the coupling by more than our limit of 8%.", "ε∞ is 20.90 and ε₀ is 59.1, and 1/ε∞ − 1/ε₀, as a mean over directions, is 0.0305. The longitudinal polar modes that screen most lie between 5 and 18 meV. One mean stands for them only roughly. Of all this, only ε∞ counts as a value.", "Electrons, at a point near k = (0, 0, 0.17): the conductivity mass is 0.21, and α uses ⟨√m⟩² = 0.30. Summed over the polar modes, α is 0.60, and with a mean phonon of 11 meV the length √(ħ/2mω) is 33.6 Å. The polaron is bound by 6.9 meV, and its mass is 0.25. With the band's anisotropy, the coupling is taken to add to the polaron's mass as α = 0.91 would in a round band. By direction and band, the masses run from about 0.082 to 1.9 or more, so one mass stands for them only roughly. None of these numbers for the electrons counts as a value, since they rest on that soft vibration.", "Holes, at a point near k = (0.49, 0.15, −0.39): the conductivity mass is 0.47, and α uses ⟨√m⟩² = 0.58. Summed over the polar modes, α is 0.84, and with a mean phonon of 12 meV the length √(ħ/2mω) is 23.7 Å. The polaron is bound by 9.8 meV, and its mass is 0.56. With the band's anisotropy, the coupling is taken to add to the polaron's mass as α = 1.04 would in a round band. By direction and band, the masses run from about 0.23 to 2.4 or more, so one mass stands for them only roughly. None of these numbers for the holes counts as a value, since they rest on that soft vibration.", "The lowest vibration at Γ, at 15 cm⁻¹, is too near zero to tell whether the crystal would distort.", "With so narrow a calculated gap, ε∞ and a light band's mass can be far off, and the polarons' values with them."]}, "run_times": {"this_property": ["r²SCAN+rVV10 finite-difference Γ-point phonons with their ground state, 2 runs (20 atoms): 20 s (36 k-points) and 54 s (140 k-points) on one H100 GPU.", "r²SCAN DFPT permittivity and Born charges with their ground state (20 atoms, 36 k-points, 144-point k-mesh for the density and further k-points of its own for the field's response): 12 s on one H100 GPU.", "r²SCAN+rVV10 single point with band energies, 2 runs (20 atoms, 36 k-points): 74 s (bands at 197 k-points) and 2.1 min (bands at 393 k-points) on 16 vCPUs (AMD EPYC).", "r²SCAN+rVV10 single point with band energies, 3 runs (20 atoms, 36 k-points): from 19 s (bands at 1 k-point) to 87 s (bands at 15 k-points) on 4 vCPUs, summing to 2.2 min.", "Together these used 62 vCPU-minutes and 86 s of an H100."]}}